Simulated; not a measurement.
{"formula": "C5H2S4", "space_group": "P2_12_12_1", "property": "refractive index and optical absorption", "method": {"name": "r²SCAN+rVV10 by independent particles, moved to HSE06's gap, without excitons, local fields, phonons or spin–orbit coupling", "program": "dft", "known_error": "In our tests on three crystals of molecules or rare-gas atoms the refractive index was 6 to 9% too high, partly because their relaxed cells are denser than the measured ones."}, "notes": ["Local fields, which are strong in a molecule or a molecular ion, would lower the index most along its bonds, and can halve the birefringence.", "The onsets rest on HSE06's gap, which is too narrow in such crystals, and leave out excitons, which lower a real edge and so take back much of that error, or reverse it. In our two tests, that gap lay 0.3 and 0.4 eV above the measured edge of absorption.", "Coordinates of k are in the reciprocal axes of the conventional cell."], "caution": "Some of these results are doubtful; see the notes after them.", "structure": {"cell": {"a": 3.861, "b": 9.185, "c": 18.895}, "sites": [["C", "4a", -0.0013, 0.0816, 0.0813], ["C", "4a", 0.0938, 0.4688, 0.4622], ["C", "4a", 0.1416, 0.0336, 0.147], ["C", "4a", 0.1511, 0.8852, 0.153], ["C", "4a", 0.1699, 0.3164, 0.1501], ["H", "4a", 0.2016, 0.4718, 0.5149], ["H", "4a", 0.2446, 0.8202, 0.1965], ["S", "4a", -0.0114, 0.8057, 0.0782], ["S", "4a", 0.0289, 0.7693, 0.4293], ["S", "4a", 0.223, 0.8296, 0.7042], ["S", "4a", 0.2473, 0.5141, 0.6721]], "relaxed_in": "r²SCAN+rVV10", "starting_structure": "a measured one from the Crystallography Open Database"}, "values": {"refractive_index_at_long_wavelengths": 2.19, "electronic_permittivity": 4.8, "refractive_index_at_589_nm": 2.39, "refractive_index_at_589_nm_by_polarisation": {"along a": 1.87, "along b": 2.93, "along c": 2.24}, "birefringence_at_long_wavelengths": 0.776, "birefringence_at_589_nm": 1.053, "abbe_number": null, "onset_of_direct_absorption_at_1_per_μm_eV": 2.82, "onset_above_band_gap_eV": 0.37, "onset_of_direct_absorption_at_10_per_μm_eV": 2.89, "direct_absorption_at_589_nm_per_μm": 0, "efficiency_of_an_ideal_solar_cell_0.5_μm_thick_by_direct_absorption_percent": 5.8}, "ground_state": {"method": "r²SCAN+rVV10", "program": "dft", "energy_above_hull_meV_per_atom": 247, "magnetic_order": "none"}, "notes_on_the_results": {"notes": ["Every transition is moved up by 0.62 eV, which makes the least direct gap 2.82 eV, as in HSE06. The band gap in HSE06 is 2.45 eV, and without phonons nothing is absorbed between the two.", "The transition across r²SCAN+rVV10's least direct gap, at a point near k = (0.12, 0, 0), is weak: its Kane energy 2|p|²/m is 0.99 eV, as a mean over polarisations (0.08 along a, 2.9 along b and 0.00 along c). That is summed over the 2 transitions within about 0.03 eV of the lowest. The first transition at that point whose mean Kane energy is 1 eV or more lies 0.20 eV higher. But absorption is strong just above that gap, so the transition across the least direct gap doesn't describe the edge.", "Some polarisation reaches 1 per μm at 2.82 eV, and at 2.94 eV all of them do, a spread of 0.12 eV. By axis, it is first reached at 2.88 eV along a, 2.82 eV along b and 2.94 eV along c.", "Up to 10 eV, the mean ε₂, smoothed by 0.1 eV, has 5 peaks, of which the lowest in energy and the most prominent are 5.2 at 3.1 eV, 5.3 at 3.6 eV, 5.0 at 6.2 eV and 3.2 at 8.1 eV.", "The mean index rises by 0.2547 from 656 to 486 nm, for an Abbe number of 5.5, which doesn't count, since with phonons the crystal would absorb some of that light across its indirect gap.", "Sunlight (AM1.5G) offers 6.9 mA/cm² above the band gap of 2.45 eV, of which a film 500 nm thick on a mirror, with no reflection at its front, absorbs 3.0 by direct transitions. With only the radiative loss of a perfect absorber with that gap, a film's efficiency would be 5.8%. With so indirect a gap a real film also absorbs with a phonon's help, as silicon does, and could be far more efficient.", "The remaining notes are on the crystal's structure and ground state.", "In our tests on crystals of molecules, so narrow a gap in r²SCAN+rVV10 was typically 25 to 40% narrower than HSE06's, which may itself be too narrow."]}, "run_times": {"this_property": ["HSE06 single point with band energies (44 atoms, 18 k-points, bands at 8 k-points): 62 s on 32 vCPUs (Intel Xeon).", "r²SCAN+rVV10 single point with independent-particle optics (44 atoms, 30 k-points, 231 bands, k·p interpolation between the k-points): 58 s on 16 vCPUs (Intel Xeon).", "r²SCAN+rVV10 single point with independent-particle optics (44 atoms, 30 k-points, 1 k-point for the optics, 64 empty bands): 69 s on 16 vCPUs (Intel Xeon).", "Together these used 67 vCPU-minutes."]}}